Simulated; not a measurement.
{"formula": "SnNbS2", "space_group": "P6_3/mmc", "property": "shifts of the vibrations at Γ with pressure", "method": {"name": "harmonic modes at Γ, from force constants by perturbation theory in r²SCAN, in cells with 2% less and more volume, with the shape and atoms relaxed", "program": "The DFT code, with our own scripts for the modes and their slopes", "known_error": "In our only test on a metal, Sb, the slope was nearly twice the measured one, while in 14 insulators without moments, half of 62 measured slopes, all under 10 cm⁻¹ per GPa, were met within 0.4."}, "notes": ["A Grüneisen parameter is −d ln ν/d ln V, and a slope is that times the frequency over the bulk modulus, both at zero pressure and 0 K.", "Under 50 cm⁻¹ neither a Grüneisen parameter nor a slope counts as a value, since a small error in the forces can change them much.", "In our tests, two codes' Grüneisen parameters differed by up to 0.15 for lines above 170 cm⁻¹, and mostly by up to 0.4 for those from 90 to 150, and none under 90 was compared. For a line near 90 cm⁻¹ that pressure softens fast, they were −5.9 and −4.4.", "In our tests on 20 non-magnetic metals in r²SCAN, 1.5 times the k-points along each axis changed the highest line's Grüneisen parameter by 3% or less in 18, and by 10 and 14% in the other two.", "The k-points can move a metal's low modes far: in our tests a denser mesh raised one by half in one metal, and made a large imaginary one real in another.", "The values leave out spin–orbit coupling."], "caution": "Some of these results are doubtful; see the notes after them.", "values": {"highest_mode_slope_cm-1_per_GPa": 4.7, "highest_mode_gruneisen_parameter": 0.87, "least_gruneisen_parameter_of_modes_from_50_cm-1": 0.65, "modes": [{"frequency_cm-1": 24, "symmetry": "E2g", "allowed_in": "Raman", "gruneisen_parameter": null, "slope_cm-1_per_GPa": null, "kinetic_energy_and_motion": "Nb 59%, S 41%"}, {"frequency_cm-1": 28, "symmetry": "E2u", "allowed_in": "neither Raman nor infrared", "gruneisen_parameter": null, "slope_cm-1_per_GPa": null, "kinetic_energy_and_motion": "Sn 100%"}, {"frequency_cm-1": 37, "symmetry": "E1u", "allowed_in": "infrared", "gruneisen_parameter": null, "slope_cm-1_per_GPa": null, "kinetic_energy_and_motion": "Sn 57%, Nb 26%, S 17%"}, {"frequency_cm-1": 83, "symmetry": "B2u", "allowed_in": "neither Raman nor infrared", "gruneisen_parameter": 4.8, "slope_cm-1_per_GPa": 5.1, "kinetic_energy_and_motion": "Sn 100%"}, {"frequency_cm-1": 99, "symmetry": "A2u", "allowed_in": "infrared", "gruneisen_parameter": 5.8, "slope_cm-1_per_GPa": 7.4, "kinetic_energy_and_motion": "Sn 57%, Nb 27%, S 16%"}, {"frequency_cm-1": 100, "symmetry": "B1g", "allowed_in": "neither Raman nor infrared", "gruneisen_parameter": 3.3, "slope_cm-1_per_GPa": 4.2, "kinetic_energy_and_motion": "Nb 65%, S 35%"}, {"frequency_cm-1": 253, "symmetry": "E2u", "allowed_in": "neither Raman nor infrared", "gruneisen_parameter": 0.65, "slope_cm-1_per_GPa": 2.1, "kinetic_energy_and_motion": "S 100%"}, {"frequency_cm-1": 254, "symmetry": "E1g", "allowed_in": "Raman", "gruneisen_parameter": 0.65, "slope_cm-1_per_GPa": 2.1, "kinetic_energy_and_motion": "S 100%"}, {"frequency_cm-1": 352, "symmetry": "E1u", "allowed_in": "infrared", "gruneisen_parameter": 0.69, "slope_cm-1_per_GPa": 3.1, "kinetic_energy_and_motion": "S 59%, Nb 41%; stretches Nb–S"}, {"frequency_cm-1": 352, "symmetry": "E2g", "allowed_in": "Raman", "gruneisen_parameter": 0.73, "slope_cm-1_per_GPa": 3.3, "kinetic_energy_and_motion": "S 59%, Nb 41%; stretches Nb–S"}, {"frequency_cm-1": 370, "symmetry": "B2u", "allowed_in": "neither Raman nor infrared", "gruneisen_parameter": 1.01, "slope_cm-1_per_GPa": 4.8, "kinetic_energy_and_motion": "S 100%; stretches Nb–S"}, {"frequency_cm-1": 383, "symmetry": "A1g", "allowed_in": "Raman", "gruneisen_parameter": 0.77, "slope_cm-1_per_GPa": 3.8, "kinetic_energy_and_motion": "S 100%; stretches Nb–S"}, {"frequency_cm-1": 415, "symmetry": "B1g", "allowed_in": "neither Raman nor infrared", "gruneisen_parameter": 1.09, "slope_cm-1_per_GPa": 5.8, "kinetic_energy_and_motion": "S 65%, Nb 35%; stretches Nb–S"}, {"frequency_cm-1": 418, "symmetry": "A2u", "allowed_in": "infrared", "gruneisen_parameter": 0.87, "slope_cm-1_per_GPa": 4.7, "kinetic_energy_and_motion": "S 61%, Nb 39%; stretches Nb–S"}], "bulk_modulus_GPa": 78, "percent_change_of_axes_for_1_percent_of_volume": {"a": 0.33, "c": 0.34}}, "structure": {"cell": {"a": 3.345, "c": 17.426}, "sites": [["Sn", "2a", 0, 0, 0], ["Nb", "2c", "1/3", "2/3", 0.25], ["S", "4e", 0, 0, 0.161]], "relaxed_in": "r²SCAN", "starting_structure": "a measured one from the Crystallography Open Database"}, "ground_state": {"method": "r²SCAN", "program": "dft", "energy_above_hull_meV_per_atom": 0, "magnetic_order": "none"}, "notes_on_the_results": {"notes": ["If it's really a metal, free electrons largely hide the infrared lines.", "A separate calculation of its harmonic spectrum, by frozen waves, found no imaginary mode at its own wavevectors."]}, "run_times": {"this_property": ["r²SCAN relaxation in a fixed cell, 5 runs (8 atoms, 675 k-points): from 6 s (1 step) to 9 s (3 steps) on 16 vCPUs (AMD EPYC), summing to 37 s.", "r²SCAN DFPT Γ-point phonons with their ground state, 3 runs (8 atoms, 675 k-points): 3.1 to 3.9 min each on 16 vCPUs (AMD EPYC), summing to 10 min.", "Together these used 2.9 vCPU-hours."]}}